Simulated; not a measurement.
{"formula": "Sc3As2S", "space_group": "Immm", "property": "relaxed structure and formation energy", "method": {"name": "r²SCAN", "program": "dft", "known_error": "On compounds other than oxides and halides in our tests, it missed measured formation enthalpies by 0.06 eV per atom and volumes by 1.6% on average. Its competing phases and elements may have used any of our builds. Put on one zero, their energies agreed within 0.13 meV per atom in nine of ten, but about one magnetic run in fifty ended in another state."}, "notes": ["A learned potential took the relaxation's first steps, and DFT finished it. No distortion of lower symmetry was looked for, except any that an order of spins or orbitals brings, so the crystal may be unstable against one.", "The hull is built from a list of measured and predicted phases of these elements, in the same method. Most of those were relaxed by a learned potential and then loosely by DFT, which in a few left the potential's cell as it was.", "In our tests the cohesive energies of 22 transition metals missed by 0.4 eV per atom on average, and a compound carries its elements' errors in proportion.", "The states at the Fermi level are averaged over about 0.1 eV.", "A label such as Sc1 counts that element's sites, in the structure's order.", "The formation energy is relative to hcp Sc (ferromagnetic in r²SCAN, unlike the real metal; the moments lower that metal by about 40 meV per Sc atom), black As (not its usual form) and orthorhombic S₈.", "Our list of phases has no other structure of this formula, so none was compared."], "values": {"formation_energy_eV_per_atom": -1.797, "energy_above_hull_meV_per_atom": 0, "cohesive_energy_eV_per_atom": 5.26, "band_gap_eV": 0.0, "states_at_fermi_level_per_eV_per_atom": 0.28, "unenhanced_sommerfeld_coefficient_mJ_per_K2_per_mol_of_atoms": 0.66, "density_g_per_cm3": 4.47, "volume_Å3_per_atom": 19.59, "magnetic_order": "none", "dimensions_of_bonding": 3, "is_polar": false, "nearest_neighbours_Å": {"Sc–S": 2.69, "Sc–As": 2.7}, "neighbours": {"Sc1": "4 As at 2.70 Å and 2 S at 2.70 Å [ScAs₄S₂ octahedron]", "Sc2": "2 S at 2.69 Å and 4 As at 2.70 Å [ScS₂As₄ octahedron]", "As": "6 Sc at 2.70 Å", "S": "6 Sc (4 at 2.69 and 2 at 2.70 Å)"}, "shortest_distances_of_other_pairs_Å": {"Sc–Sc": 3.8}, "lowest_mixture_of_other_formulas": [{"formula": "Sc5As4S", "space_group": "I4/m", "share_of_atoms": 0.833, "formation_energy_eV_per_atom": -1.726, "structure_is_by_analogy": true}, {"formula": "ScS", "space_group": "P6_3/mmc", "share_of_atoms": 0.167, "formation_energy_eV_per_atom": -2.123, "structure_is_by_analogy": true}], "energy_above_that_mixture_meV_per_atom": -5}, "structure": {"cell": {"a": 3.814, "b": 5.396, "c": 11.424}, "sites": [["Sc", "2a", 0, 0, 0], ["Sc", "4i", 0, 0, 0.3339], ["As", "4j", 0.5, 0, 0.1668], ["S", "2d", 0.5, 0, 0.5]], "relaxed_in": "r²SCAN", "before_relaxation": {"source": "a calculated one from the Open Quantum Materials Database", "space_group": "Immm", "cell": {"a": 3.82, "b": 5.403, "c": 11.436}, "sites": [["Sc", "2a", 0, 0, 0], ["Sc", "4i", 0, 0, 0.3349], ["As", "4j", 0.5, 0, 0.1672], ["S", "2d", 0.5, 0, 0.5]]}}, "notes_on_the_results": {"notes": ["Through its 4 As and 2 S, each Sc shares edges with 12 Sc, and corners with 6 Sc (Sc–As/S–Sc 180°).", "The relaxed crystal is itself among the listed phases, one from OQMD.", "No lower state came from starting with parallel spins."]}, "run_times": {"relaxation_and_ground_state": ["r²SCAN single point, 5 runs (6 atoms): from 6 s (243 k-points, light settings) to 14 s (960 k-points) on 4 vCPUs (AMD EPYC), summing to 45 s.", "r²SCAN relaxation (6 atoms, 320 k-points, 5 steps): 11 s on 4 vCPUs (AMD EPYC).", "r²SCAN relaxation (6 atoms, 960 k-points, 4 steps): 19 s on 16 vCPUs (AMD EPYC).", "r²SCAN single point with band energies (6 atoms, 432 k-points, bands at 307 k-points): 11 s on 16 vCPUs (AMD EPYC).", "Together these used 12 vCPU-minutes."]}}